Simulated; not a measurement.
{"conductor": "Mo (bcc)", "boundary": "Σ25 (534)[11-2] symmetric tilt boundary", "disorientation_deg": 51.7, "series": ["The resistance of grain boundaries in Mo (bcc): symmetric tilt about [11-2]", "The resistance of the Σ25 (534)[11-2] symmetric tilt boundary in cubic conductors"], "method": "Landauer transmission at zero bias between two semi-infinite perfect crystals, from plane-wave PAW DFT in our DFT code, in r²SCAN, PBEsol and LAK (the meta-GGA of Lebeda, Aschebrock and Kümmel), all on one structure. The junction's potential comes from a slab of 112 atoms, with about 15 Å or more of each crystal, k-points that span 38 Å or more, a Gaussian smearing of 0.1 eV and no search for lower electronic states. The program then solved that slab again with Fermi–Dirac occupations at 300 K, on k-points that it chose for an error of 1% in the resistance (252 inequivalent ones in r²SCAN, where the table of runs counts the first run's). Each crystal's potential comes from a bulk run of its own. The plane waves fade out smoothly around 450 eV in r²SCAN, 300 eV in PBEsol and 570 eV in LAK. The conductance per area, G, is averaged over the electrons' energies at 300 K, with the atoms at rest, and is summed over 849 inequivalent k-points in r²SCAN, which the program refined. With G₁ and G₂ the perfect crystals' ballistic conductances, the specific resistance is 1/G − (1/G₁ + 1/G₂)/2, a formula that takes the arriving electrons' directions to be randomised. 1 fΩ m² is 10⁻¹⁵ Ω m².", "structure_found_by": "The clean boundary is flat, ordered and at 0 K. 2,026 trials on interatomic potentials, ranked by the learned potential PET-MAD, proposed its forms. r²SCAN relaxed the best in a periodic bicrystal, whose boundaries are about 14 Å apart, and this is the lowest that ended soundly, or the simplest that ties with it. It was then set between two perfect crystals at r²SCAN's lattice, which were held at the offset of that bicrystal's grains, and r²SCAN relaxed the 20 Å between them again, in a slab with about 7 Å or more of each.", "tests": "On 15 ordered grain boundaries in 11 conductors, 25 Å of each crystal in the slab changed the resistance by at most 0.5%. Relaxing a region about 10 Å thicker around each of those boundaries changed its resistance by at most 2%. As a second code, SIESTA with TBtrans repeated 200 of our smaller ordered boundaries in PBEsol, on the same structures and by the same formula. Of those, 95 had a guest, and 183 were drawn at random. It gave no result on 2 more. Our DFT code's whole resistance differed from SIESTA's by a median 1.3%, and by at most 20%.", "lab_check": "This method missed its lab check. As a share of what measured polycrystals show for each boundary crossed, which is itself uncertain by up to twofold, the median resistance of clean coincidence boundaries was about 90% in Al, 20% in Cu and 20% in Ni. Against less certain measurements it was about 50% in Au and 80% in Mo. Aluminium's coherent twin resisted 9 times as much as in its one measurement, in each of two programs. Earlier studies by this method missed too, as real boundaries in bulk metals resisted more than the calculated ones.", "doubts": ["Some of these results are doubtful; see the notes after them."], "results": {"r²SCAN": {"specific_resistance_fOhm_m2": 0.777, "conductance_per_fOhm_m2": 0.6217, "perfect_crystal's_ballistic_conductance_per_fOhm_m2": 1.2, "percent_of_channels_reflected": 48.3, "program's_estimate_of_the_k_sum's_error_in_the_conductance_percent": 0.7}, "PBEsol": {"specific_resistance_fOhm_m2": 0.747, "conductance_per_fOhm_m2": 0.6452, "perfect_crystal's_ballistic_conductance_per_fOhm_m2": 1.24, "percent_of_channels_reflected": 48.2, "program's_estimate_of_the_k_sum's_error_in_the_conductance_percent": 0.7}, "LAK": {"specific_resistance_fOhm_m2": 0.815, "conductance_per_fOhm_m2": 0.5953, "perfect_crystal's_ballistic_conductance_per_fOhm_m2": 1.16, "percent_of_channels_reflected": 48.5, "program's_estimate_of_the_k_sum's_error_in_the_conductance_percent": 0.7}}, "range_across_methods_as_percent_of_their_mean": 8.7, "resistivity_that_one_such_boundary_across_a_line_every_10_nm_would_add_uOhm_cm": {"r²SCAN": 7.77, "PBEsol": 7.47, "LAK": 8.15}, "copper_calculated_likewise": {"boundary": "Σ5 (210)[001] symmetric tilt boundary", "specific_resistance_fOhm_m2": {"r²SCAN": 0.142, "PBEsol": 0.14, "LAK": 0.146}, "this_boundary's_over_that": {"r²SCAN": 5.5, "PBEsol": 5.3, "LAK": 5.6}}, "the_boundary": {"about": "In r²SCAN, for the clean boundary in the periodic bicrystal. A bond joins atoms within 3.8 Å. An atom is disturbed if its neighbours lie, as a root mean square, over a tenth of the shortest bond from their places in either grain.", "lattice_constants_A": [3.151, 3.151, 3.151], "energy_J_m2": 1.945, "excess_volume_A3_per_A2": 0.21, "repeat's_area_A2": 35.1, "the_boundary's_plane_is": "no mirror or glide plane", "disturbed_atoms_per_nm2": 31.3, "net_bonds_missing_per_nm2": 5.7, "shortest_distances_A": {"bicrystal": {"Mo–Mo": 2.48}, "bulk": {"Mo–Mo": 2.73}}}, "its_electrons": {"method": "r²SCAN", "percent_reflected_at_0.15_eV_below_the_Fermi_level_at_it_and_0.15_eV_above": [47, 48, 51], "least_and_most_Bader_charge_e": {"between_the_crystals": {"Mo": [-0.12, 0.06]}, "in_the_lower_crystal": {"Mo": 0.01}}}, "structure": {"repeat_in_the_plane_A": [[5.1452, -4.5478, 0.0], [2.5726, 4.5478, 0.0]], "lower_crystal": {"fills_the_heights_below_A": 3.842, "vectors_A": [[-2.5726, -4.5478, 0.0], [5.1452, -4.5478, 0.0], [-1.2863, 2.3648, 0.4456]], "atoms_A": [["Mo", 5.262, -2.37, 6.738]]}, "atoms_between_A": [["Mo", 5.258, -2.91, 4.068], ["Mo", 3.974, -0.553, 4.517], ["Mo", 2.689, 1.809, 4.953], ["Mo", 6.551, -0.373, 5.398], ["Mo", 5.266, 1.992, 5.845], ["Mo", 1.398, -0.193, 6.285], ["Mo", 5.265, -2.372, 6.741], ["Mo", 3.983, -0.011, 7.186], ["Mo", 2.697, 2.35, 7.617], ["Mo", 6.543, 0.183, 8.08], ["Mo", 2.697, -2.008, 8.53], ["Mo", 1.414, 0.35, 8.945], ["Mo", 5.254, -1.808, 9.426], ["Mo", 3.999, 0.534, 9.886], ["Mo", 2.688, 2.913, 10.236], ["Mo", 6.515, 0.76, 10.803], ["Mo", 2.738, -1.486, 11.259], ["Mo", 1.417, 0.912, 11.489], ["Mo", 5.186, -1.19, 12.247], ["Mo", 3.937, 1.11, 12.567], ["Mo", 2.67, 3.475, 12.695], ["Mo", 1.19, 1.408, 13.922], ["Mo", 2.515, -0.893, 13.99], ["Mo", 6.265, 1.283, 14.267], ["Mo", 2.43, 3.504, 15.167], ["Mo", 3.796, 1.132, 15.382], ["Mo", 4.965, -1.235, 15.799], ["Mo", 1.175, 0.92, 16.378], ["Mo", 2.489, -1.45, 16.71], ["Mo", 6.293, 0.766, 17.188], ["Mo", 2.453, 2.925, 17.677], ["Mo", 3.75, 0.56, 18.072], ["Mo", 5.021, -1.797, 18.522], ["Mo", 1.17, 0.374, 18.992], ["Mo", 2.453, -1.988, 19.423], ["Mo", 6.31, 0.197, 19.867], ["Mo", 2.453, 2.369, 20.325], ["Mo", 3.745, 0.002, 20.76], ["Mo", 5.023, -2.357, 21.209], ["Mo", 1.163, -0.175, 21.656], ["Mo", 5.028, 2.007, 22.1], ["Mo", 6.312, -0.361, 22.547], ["Mo", 2.454, 1.824, 22.985], ["Mo", 3.733, -0.533, 23.433]], "upper_crystal": {"fills_the_heights_above_A": 23.658, "vectors_A": [[2.5726, 4.5478, 0.0], [-5.1452, 4.5478, 0.0], [1.2863, -2.3648, 0.4456]], "atoms_A": [["Mo", 2.455, 2.37, 20.316]]}}, "notes_on_the_results": {"doubts": ["In the transmission's longer slab r²SCAN leaves a force of 0.14 eV/Å on a relaxed atom."]}, "run_times": ["r²SCAN relaxation between two leads, in our DFT code (76 atoms): 16 s on one H200.", "r²SCAN transmission in our DFT code (112 atoms): 433 s on one H200.", "PBEsol transmission in our DFT code (112 atoms): 273 s on one H200.", "LAK transmission in our DFT code (112 atoms): 532 s on one H200."]}